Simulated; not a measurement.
{"formula": "Ba5Nb4O15", "space_group": "P-3m1", "property": "core-level shift in X-ray photoemission", "of": {"line": "O 1s", "reference": "IrO₂, in space group 136"}, "method": {"name": "r²SCAN without spin–orbit coupling, with a core electron taken out of one atom in a supercell of 72 atoms, and the valence electrons relaxed (ΔSCF). Our own script subtracts the reference crystal's result", "program": "VASP 6.6.1, with our DFT code and pydefect 0.10.1 for a charged supercell's images", "known_error": "In our tests on 16 lines of oxides with a gap, 11 shifts were 0.4 to 1.5 eV above the measured ones, by 1.1 on average, and the others, which were Ti's and those of the narrow-gap Bi₂O₂Se, were up to 0.8 below them."}, "notes": ["The hole leaves the supercell charged. The screening part includes a correction of +0.43 eV for its periodic images, with the electrons' permittivity of 4.3 to 4.8 that our DFT code gives in r²SCAN.", "Counted from the valence band's top, as the known error's measurements of such crystals are too, a shift tells as much of that top as of the atom's charge. Counted from the Fermi level, as most spectra are, the line would lie higher by up to that top's real distance from the conduction band. The top is r²SCAN's, whose error differs between kinds of state, so a small shift between two crystals with unlike tops may be the functional's.", "The sites of O are numbered as the structure lists them, and a value without a site is the mean over its atoms.", "A positive shift is a higher binding energy than the reference's. The initial-state part is from the level's depth in the ground state, and the screening part is positive where the hole is screened less well than in the reference. Satellites, vibrations and surfaces are left out.", "The level's depth is from the crystal's own cell, and the screening part from two runs of the supercell with the same settings, with the hole and without. There the hole's atom is a species of its own, and the others may have softer PAW files.", "The reference was calculated at its measured structure.", "The remaining notes are on the crystal's structure and ground state.", "In a wide-gap oxide of Ti, V, Nb, Ta, Mo or W, the gap in r²SCAN is typically 0 to 15% below the measured edge of absorption, by our tests."], "structure": {"cell": {"a": 5.812, "c": 11.82}, "sites": [["Ba", "1a", 0, 0, 0], ["Ba", "2d", "1/3", "2/3", 0.2084], ["Ba", "2d", "1/3", "2/3", 0.5708], ["Nb", "2c", 0, 0, 0.3169], ["Nb", "2d", "1/3", "2/3", 0.8949], ["O", "3e", 0.5, 0, 0], ["O", "6i", 0.1634, 0.8366, 0.387], ["O", "6i", 0.1697, 0.8303, 0.8082]], "relaxed_in": "r²SCAN", "starting_structure": "a measured one from the Crystallography Open Database"}, "values": {"binding_energy_from_the_valence_band_top_eV": 527.58, "binding_energy_shift_eV": -2.42, "initial_state_part_eV": -3.64, "screening_part_eV": 1.21, "binding_energy_from_the_valence_band_top_by_site_eV": {"O1": 527.53, "O2": 527.47, "O3": 527.72}, "binding_energy_shift_by_site_eV": {"O1": -2.47, "O2": -2.53, "O3": -2.28}, "initial_state_part_by_site_eV": {"O1": -3.64, "O2": -3.8, "O3": -3.47}, "screening_part_by_site_eV": {"O1": 1.17, "O2": 1.27, "O3": 1.18}, "counted_from": "the valence band's top", "reference_counted_from": "the Fermi level"}, "ground_state": {"method": "r²SCAN", "program": "our DFT code", "energy_above_hull_meV_per_atom": 0, "magnetic_order": "none"}, "run_times": {"this_property": ["Our DFT code, r²SCAN DFPT permittivity and Born charges with their ground state (24 atoms, 36 k-points, 36-point k-mesh for the density and further k-points of its own for the field's response): 17 s on 16 vCPUs (AMD EPYC).", "pydefect, image-charge correction: 2 s on 4 vCPUs (AMD EPYC).", "Its runs, timed or not, include those on its reference."]}}